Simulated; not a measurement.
{"formula": "YIn7", "space_group": "Fm-3m", "property": "optical response and colour of a metal", "method": {"name": "r²SCAN", "program": "dft", "known_error": "In our tests on 21 metals, its reflectance near 633 nm missed the measured one by 4 percentage points in the median, but by 19 to 28 in copper, TiN and AuAl₂, and in an earlier test by 38 in VN."}, "notes": ["The spectrum is that of independent particles, without local fields or spin–orbit coupling. The free electrons' damping isn't calculated, but taken as 0.1 eV. The transitions between bands are smeared by 0.1 eV, and their lifetimes, which would smooth peaks and dips, are left out.", "A reflectance is a flat surface's at normal incidence, and the colour is that of its mirror reflection in daylight. They and ε are means over polarisations. The film is free-standing and has that mean ε, and the sunlight is AM1.5G. The sphere is far smaller than the wavelength, and a value for a range is a mean over photon energy.", "The lowest plasmon is taken as the first energy at which ε₁ rises through zero with an ε₂ under 2, or under 5 if that zero is sharp. The strongest peak of energy loss can lie far higher. Over 8 eV ε₁ often grazes zero, so the plasmon can be many eV wide, and another zero could have counted. Its energy hasn't been tested against measurement."], "structure": {"cell": {"a": 9.37}, "sites": [["Y", "4a", 0, 0, 0], ["In", "4b", 0.5, 0.5, 0.5], ["In", "24d", 0, 0.25, 0.25]], "relaxed_in": "r²SCAN", "starting_structure": "a calculated one from the Alexandria database"}, "values": {"unscreened_plasma_energy_of_free_electrons_eV": 6.49, "lowest_plasmon_eV": 11.65, "interband_onset_eV": null, "reflectance_percent": {"450 nm": 78, "550 nm": 80, "633 nm": 82, "650 nm": 83}, "permittivity_at_633_nm": {"ε1": -29, "ε2": 20}, "interband_ε2": {"0.5 eV": 184, "0.75 eV": 108, "1 eV": 54, "1.25 eV": 42, "1.5 eV": 35, "2 eV": 18, "3 eV": 9.0, "5 eV": 3.0}, "plasmonic_quality_−ε1/ε2_at_633_nm": 1.5, "colour_CIELAB": {"L*": 92, "a*": 0, "b*": 2, "C*": 2}, "sunlight_absorbed_by_an_opaque_piece_percent": 17, "daylight_through_a_10_nm_film_percent": 17, "absorption_of_a_small_sphere_in_water_um2_per_um3": {"400 to 700 nm": 8.4, "700 to 1350 nm": 1.7}, "mean_interband_ε2_from_800_to_2500_nm": 77}, "ground_state": {"method": "r²SCAN", "program": "dft", "energy_above_hull_meV_per_atom": 52, "magnetic_order": "none"}, "notes_on_the_results": {"notes": ["With the transitions between bands, the lowest plasmon lies at 11.65 eV, where the mean ε₁ rises through zero and ε₂, with the free electrons' part, is 0.11.", "The mean ε₂ of the transitions between bands is already over 1 at 0.3 eV, the lowest energy that is looked at, so no onset is given. A clear window, in which it stays under 1 just above the plasmon, is looked for only where the plasmon lies under 5 eV.", "The absorption of a small sphere of it in water has no strong, clear peak between 0.5 and 5 eV, but rises to 102 μm² per μm³ by 5 eV. The sphere's plasmon needs ε₁ near −3.5 and a small ε₂."]}, "run_times": {"this_property": ["r²SCAN single point with independent-particle optics (8 atoms, 7×7×7 k-mesh, 62 empty bands, k·p interpolation between the k-points): 3.4 min on 4 vCPUs (AMD EPYC)."]}}